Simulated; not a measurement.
{"formula": "Tl3TmY2Te6", "space_group": "C2/m", "property": "relaxed structure and formation energy", "method": {"name": "r²SCAN+rVV10", "program": "our DFT code"}, "notes": ["A learned potential took the relaxation's first steps, and DFT finished it. No distortion of lower symmetry was looked for, except any that an order of spins or orbitals brings, so the crystal may be unstable against one.", "The values with spin–orbit coupling rest on a further run, with no atom moved. All the others leave it out. In our tests on six compounds, our DFT code and VASP differed by 0.01 eV per atom on average in the coupling's effect on the formation energy.", "The hull is built from a list of measured and predicted phases of these elements, in the same method. Most of those were relaxed by a learned potential and then loosely by DFT, which in a few left the potential's cell as it was.", "A label such as Tl1 counts that element's sites, in the structure's order.", "Our list of phases has no other structure of this formula, so none was compared.", "Tm is calculated as trivalent, with its 4f electrons held in the core, so their moment and levels are left out. Its PAW file is pslibrary's, regenerated with an added f projector that was set by agreement with VASP.", "Holding 4f in the core leaves false steps in formation energy from one lanthanide to the next. The energy above the hull mostly cancels these steps. A frozen 4f shell overstates the lanthanides' contraction. In our r²SCAN tests against measured cells, insulators' volumes were typically 2% too large with Pr or Nd and 1 to 2% too small with Dy to Tm, against 0.5% too large with Y, La or Lu. Tm's empty 4f level may really lie below the conduction band, and narrow the gap.", "Without spin–orbit coupling, a narrow gap in r²SCAN+rVV10 of a compound of Sb, Te, Hg or Tl can be too wide as well as too narrow.", "With spin–orbit coupling a gap in r²SCAN+rVV10 is usually too narrow, so it needn't be nearer the real one than the gap without.", "Its values with spin–orbit coupling are our DFT code's without it, plus the changes that VASP finds in r²SCAN, since our DFT code can't add it with our PAW files that hold 4f electrons in the core."], "values": {"formation_energy_eV_per_atom": -1.232, "energy_above_hull_meV_per_atom": 0, "band_gap_eV": 0.77, "gap_is_direct": false, "least_direct_gap_eV": 1.37, "density_g_per_cm3": 7.06, "volume_Å3_per_atom": 33.82, "magnetic_order_without_4f_moments": "none", "formation_energy_with_spin_orbit_eV_per_atom": -1.195, "band_gap_with_spin_orbit_eV": 0.65, "least_direct_gap_with_spin_orbit_eV": 1.13, "dimensions_of_bonding": 3, "is_polar": false, "nearest_neighbours_Å": {"Tm–Te": 3.05, "Y–Te": 3.08, "Tl–Te": 3.42}, "neighbours": {"Tl1": "6 Te (4 at 3.42 and 2 at 3.45 Å) [TlTe₆ octahedron, angles 79 to 101°]", "Tl2": "6 Te (2 at 3.42, 2 at 3.43 and 2 at 3.44 Å) [TlTe₆ octahedron, angles 79 to 101°]", "Tm": "6 Te at 3.05 Å [TmTe₆ octahedron]", "Y": "6 Te (2 at 3.08 and 4 at 3.09 Å) [YTe₆ octahedron]", "Te1": "1 Tm at 3.05 Å, 2 Y at 3.09 Å and 3 Tl (2 at 3.43 and 1 at 3.45 Å)", "Te2": "1 Tm at 3.05 Å, 2 Y at 3.08 and 3.09 Å and 3 Tl (2 at 3.42 and 1 at 3.44 Å)"}, "lowest_mixture_of_other_formulas": [{"formula": "TlYTe2", "space_group": "R-3m", "share_of_atoms": 0.667, "formation_energy_eV_per_atom": -1.244, "structure_is_from": "the Materials Project"}, {"formula": "TlTmTe2", "space_group": "R-3m", "share_of_atoms": 0.333, "formation_energy_eV_per_atom": -1.208, "structure_is_from": "the Materials Project"}], "energy_above_that_mixture_meV_per_atom": 0}, "structure": {"cell": {"a": 7.612, "b": 13.184, "c": 8.476, "beta": 107.41}, "sites": [["Tl", "2a", 0, 0, 0], ["Tl", "4g", 0, 0.3319, 0], ["Tm", "2d", 0, 0.5, 0.5], ["Y", "4h", 0, 0.1665, 0.5], ["Te", "4i", 0.2423, 0, 0.7153], ["Te", "8j", 0.2361, 0.3352, 0.7141]], "relaxed_in": "r²SCAN+rVV10", "before_relaxation": {"source": "a calculated one from the Alexandria database", "space_group": "C2/m", "cell": {"a": 7.691, "b": 13.319, "c": 8.575, "beta": 107.4}, "sites": [["Tl", "2a", 0, 0, 0], ["Tl", "4g", 0, 0.332, 0], ["Tm", "2d", 0, 0.5, 0.5], ["Y", "4h", 0, 0.1664, 0.5], ["Te", "4i", 0.2411, 0, 0.7132], ["Te", "8j", 0.2357, 0.335, 0.7122]]}}, "notes_on_the_results": {"notes": ["Through its 6 Te, each Tl shares edges with 6 Tl, 2 Tm and 4 Y, and corners with 2 Tm and 4 Y. Through its 6 Te, Tm shares edges with 6 Tl and 6 Y, and corners with 6 Tl. Through its 6 Te, Y shares edges with 6 Tl, 3 Tm and 3 Y, and corners with 6 Tl.", "The formation energy is relative to hcp Tl, hcp Tm (taken without spin, though weak 5d moments would lower that metal by about 25 meV per atom in r²SCAN with 4f frozen), hcp Y (ferromagnetic in r²SCAN+rVV10, unlike the real metal; the moments lower that metal by about 40 meV per Y atom) and trigonal Te.", "No moments survive from a start with parallel spins.", "The band gap is indirect, from the zone-boundary point k = (0, 0, 0.5) to a point near k = (0.53, 0.41, −0.4). The least direct gap lies at a point near k = (0, 0.1, 0.5). Here k is in the reciprocal axes of the conventional cell.", "In VASP's r²SCAN, the gap with spin–orbit coupling is 0.69 eV, against 0.81 eV without it. Its band edges weren't searched for again with spin–orbit coupling, so its gap with that may be too wide."], "on_the_method": {"known_error": "On compounds with a large volume per atom in our tests, it missed measured formation enthalpies by 0.06 eV per atom and volumes by 1.7% on average. Its competing phases and elements may have used any of our builds. Put on one zero, their energies agreed within 0.13 meV per atom in nine of ten, but about one magnetic run in fifty ended in another state."}}, "run_times": {"relaxation_and_ground_state": ["The learned potential PET-OMat, first guess at the structure, which DFT may not use (12 atoms): 13 s on 4 vCPUs (Intel Xeon).", "Our DFT code, r²SCAN+rVV10 single point (12 atoms, 3×3×3 k-mesh, spin-polarised): 30 s on 4 vCPUs (Intel Xeon).", "Our DFT code, r²SCAN+rVV10 relaxation, 2 runs (12 atoms): 16 s (3×3×3 k-mesh, 6 steps) and 19 s (100 k-points, 2 steps) on 16 vCPUs (Intel Xeon).", "Our DFT code, r²SCAN+rVV10 single point with band energies, 3 runs (12 atoms, 63 k-points): from 13 s (bands at 46 k-points) to 31 s (bands at 119 k-points) on 16 vCPUs (Intel Xeon), summing to 57 s."]}}